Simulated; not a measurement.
{"material": "amorphous Si₉₄Ca₆ oxynitride with 27% N", "nominal_atomic_percent": {"Ca": 2.21, "N": 17.03, "O": 46.06, "Si": 34.7}, "how_its_cells_were_made": "The learned potential PET-MAD-S 1.6 cooled 6 melts of about 100 atoms (starting temperature 3800 to 4500 K) at 83 to 99 K/ps, with its pressure corrected to DFT's, to 45% of their starting temperature, and then to 300 K in a few ps. VASP, in r²SCAN+rVV10 without spin, then relaxed each glass's atoms and volume at 0 K. Springs kept the hot anions from pairing. So fast a quench leaves more disorder than a real glass has, and the composition may really crystallise or unmix.", "cell": "Number 3 of 6. One cell's values scatter about the glass's.", "atoms_in_the_cell": {"Ca": 2, "N": 18, "O": 47, "Si": 36}, "structure": {"method": "A learned potential's quench, last relaxed in r²SCAN+rVV10 by our DFT code.", "cubic_cell_side_angstrom": 11.119, "positions_angstrom": {"Ca": [[5.76, 8.19, 3.26], [1.11, 0.76, 9.86]], "N": [[10.81, 7.47, 8.46], [6.3, 6.38, 5.18], [9.61, 4.73, 8.85], [3.52, 1.79, 5.78], [7.98, 3.6, 2.19], [4.91, 10.31, 4.1], [4.82, 6.05, 7.57], [0.11, 5.77, 6.72], [8.57, 6.73, 7.09], [4.52, 3.27, 7.95], [1.52, 6.41, 2.32], [4.99, 4.85, 10.16], [5.88, 1.78, 3.65], [0.5, 3.2, 10.48], [8.73, 3.11, 10.49], [5.39, 2.59, 0.97], [4.51, 3.9, 5.07], [3.62, 4.95, 1.05]], "O": [[6.01, 10.84, 0.6], [7.79, 1.37, 1.37], [0.76, 9.76, 9.57], [5.02, 1.05, 9.82], [1.17, 7.32, 10.75], [5.83, 4.42, 3.02], [10.11, 5.28, 2.54], [8.53, 10.39, 0.17], [2.9, 1.08, 8.26], [7.24, 10.43, 2.81], [6.75, 8.4, 6.69], [2.58, 8.89, 3.99], [9.39, 1.09, 6.39], [7.26, 0.03, 5.33], [1.73, 11.12, 3.12], [8.97, 7.65, 4.65], [2.27, 7.32, 7.57], [7.63, 8.16, 0.69], [0.25, 8.34, 5.91], [7.72, 6.28, 2.33], [7.83, 5.7, 10.76], [10.57, 2.08, 8.45], [3.33, 2.75, 10.36], [9.67, 10.18, 4.83], [4.15, 6.19, 3.55], [0.96, 0.86, 6.65], [10.01, 8.32, 10.85], [1.57, 9.14, 1.49], [10.93, 3.16, 6.04], [3.68, 7.1, 9.91], [7.93, 8.52, 9.22], [3.24, 2.14, 3.09], [0.01, 8.83, 3.4], [2.97, 10.3, 6.2], [6.96, 4.41, 8.53], [8.51, 5.1, 4.58], [4.45, 8.09, 5.36], [1.1, 3.81, 2.07], [8.79, 9.75, 7.17], [3.69, 0.4, 1.12], [4.6, 8.45, 7.78], [10.22, 2.24, 1.49], [3.42, 7.37, 1.23], [0.99, 4.85, 4.39], [1.5, 1.5, 1.06], [5.65, 6.74, 0.83], [2.21, 4.09, 6.64]], "Si": [[7.24, 6.61, 0.81], [0.78, 4.46, 5.94], [5.4, 7.47, 6.56], [5.01, 0.97, 0.36], [10.75, 1.79, 6.85], [0.73, 7.33, 7.1], [4.0, 2.05, 9.03], [4.35, 6.19, 11.09], [3.19, 6.01, 2.26], [3.75, 9.52, 4.98], [8.75, 2.63, 1.01], [4.34, 3.71, 0.15], [5.35, 4.71, 8.51], [5.28, 5.22, 4.33], [0.56, 5.11, 2.85], [0.53, 2.81, 0.94], [9.97, 6.05, 7.87], [8.07, 8.35, 7.61], [1.44, 9.52, 3.06], [8.71, 10.82, 5.94], [8.06, 6.46, 5.42], [8.54, 8.88, 10.69], [10.27, 3.29, 9.57], [8.57, 5.01, 2.95], [7.46, 10.93, 1.26], [3.73, 7.23, 8.31], [6.35, 2.97, 2.43], [1.75, 7.6, 1.08], [4.32, 2.29, 4.32], [2.58, 0.68, 6.64], [2.58, 1.0, 2.15], [0.18, 8.32, 9.85], [10.26, 8.68, 4.75], [8.11, 4.51, 9.67], [6.29, 0.1, 4.01], [3.67, 3.4, 6.46]]}}, "density": {"method": "The volume that VASP's r²SCAN+rVV10 gave after the learned potential's quench.", "known_error": "It was 4% from the measured density (root mean square) in 45 oxide glasses and dense films.", "g_per_cm3": 2.53}, "thermal_conductivity": {"method": "Calculated by the harmonic theory of Allen and Feldman, in r²SCAN+rVV10 without spin, by our plane-wave PAW DFT code. That relaxed the cell's atoms again at its volume, to 0.003 eV/Å, and found its force constants by perturbation theory, at 500 eV and Γ. They were interpolated to 4×4×4 wavevectors, with the long-ranged forces of the Born charges. A mode's diffusivity sums its couplings to the others by the heat flux, and we gave that sum's delta function a Gaussian's standard deviation of 1.5 meV, which is four spacings of the lower half of the modes. The modes have Bose–Einstein statistics, and the structure is frozen at every temperature. Anharmonicity, the long free paths of sound waves, any electrons' heat and a film's interfaces are left out.", "known_error": "It usually reads low, and it failed its check on films. For about 55 bulk oxide glasses at room temperature, it gave a median 0.8 of the measured value, and 0.65 to 1.1 for eight in ten. About a quarter of those were measured as diffusivities, which we multiplied by our own heat capacities. For 19 oxide and nitride films the median was 0.8 too, but that range was 0.5 to 1.6, and it predicted the changes between one laboratory's films no better than assuming none. In–Zn and In–Ga–Zn oxides read 0.45 to 0.75, and no oxide of Hf or Zr could be checked. Other temperatures are nearly unchecked, and the cold values can be much lower still, as Si₃N₄'s was at 100 K.", "at_300_k_w_per_m_k": 1.06, "along_x_y_and_z_at_300_k_w_per_m_k": [1.15, 0.888, 1.13], "by_temperature_w_per_m_k": {"100 K": 0.468, "150 K": 0.691, "200 K": 0.851, "250 K": 0.968, "300 K": 1.06, "400 K": 1.17, "500 K": 1.25, "600 K": 1.3}}, "dielectric_response": {"method": "Perturbation theory in r²SCAN+rVV10 by our DFT code, on a shifted 2×2×2 mesh, with the ions' part from the harmonic modes at Γ. One soft mode can dominate that part in a cell.", "known_error": "These weren't themselves checked against measurements. In 356 oxide cells both constants were a median 2% above those of a method in VASP, whose static constant erred by about 25% against measured oxides. That one was 1.6 to 1.8 times too high for five of nine films with much La or Zr, and only 0.4 to 0.6 of the four highest measured constants, those of Nb₂O₅, SrTa₂O₆, LaLuO₃ and a bismuth borate.", "electronic_dielectric_constant": 2.66, "static_dielectric_constant": 5.67, "mean_born_charges_e": {"Ca": 2.43, "N": -2.1, "O": -1.77, "Si": 3.22}}, "run_times": ["r²SCAN+rVV10 relaxation, perturbation theory with a field and Allen–Feldman sums in our DFT code (103 atoms): 460 s on 16 vCPUs (AMD EPYC)."]}